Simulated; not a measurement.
{"formula": "YPdAuSi2", "space_group": "I-4m2", "property": "Bader charges", "method": {"name": "r²SCAN, with Bader's analysis of the density", "program": "our DFT code", "known_error": "In our tests on over 100 crystals, our DFT code's and VASP's mean charges of an element differed by 0.01 e in the median, and by about 0.3 e at most, in perchlorates, where our DFT code's match a calculation with all the electrons."}, "notes": ["A Bader charge is not an oxidation state: in a salt it's usually smaller, and in an alloy it also counts how the atoms share the space.", "Our own script averages the atoms' charges, and gives any maximum of the density on a bond between two like atoms of a non-metal or metalloid to those atoms.", "Electrons between the atoms, as in an electride, count as an atom's unless the density has a maximum there.", "The values leave out spin–orbit coupling."], "structure": {"cell": {"a": 4.162, "c": 10.147}, "sites": [["Y", "2a", 0, 0, 0], ["Pd", "2c", 0, 0.5, 0.25], ["Au", "2d", 0, 0.5, 0.75], ["Si", "4e", 0, 0, 0.3868]], "relaxed_in": "r²SCAN", "starting_structure": "a calculated one from the Open Quantum Materials Database"}, "values": {"mean_charges_e": {"Y": 1.77, "Pd": -0.71, "Au": -1.08, "Si": 0.01}, "mean_basin_volumes_Å3": {"Y": 15.4, "Pd": 18.8, "Au": 21.9, "Si": 15.9}}, "ground_state": {"method": "r²SCAN", "program": "our DFT code", "energy_above_hull_meV_per_atom": 0, "magnetic_order": "none"}, "run_times": {"this_property": ["Our DFT code, r²SCAN single point with Bader charges (5 atoms, 972 k-points): 17 s on 4 vCPUs (AMD EPYC)."]}}